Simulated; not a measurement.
{"formula": "SrCo2(PO4)2", "space_group": "P-1", "property": "magnetic ordering temperature, exchange couplings and magnons", "method": {"name": "r²SCAN+U (U = 2.3 eV on Co) fit to collinear orders' energies, with a classical Monte Carlo", "program": "The DFT code and UppASD 6.0.2", "known_error": "On oxides and fluorides with a U it was mostly too low, and came within a quarter of the measured ordering temperature for 7 of 9 in our first test but only 1 of 11 in a second, where it gave 0.1 to 2 times the measured one, and it was far too high for a ferromagnetic iodide."}, "notes": ["These values belong to the calculated collinear order, which may well not be the real one, and another order would have others.", "The couplings are from the energies of collinear orders, with the relaxed crystal held. 27 runs were made, in cells of up to 52 atoms. The k-meshes have 18 to 36 points.", "The model leaves out anisotropy, which can hold a collinear order against a small gain.", "The Curie–Weiss temperature is much rougher than an ordering temperature, and can have the wrong sign where couplings compete.", "A coupling's neighbours are the number of such pairs that an atom of its first site has, on average.", "With the same couplings, quantum spins S would have mean-field and Curie–Weiss temperatures (S + 1)/S times as large as these classical ones.", "With a U the couplings and magnons may still be too strong. Classical spins order too low, which can hide that in the temperature.", "An element's sites are numbered as they come in the structure.", "The remaining notes are on the crystal's structure and ground state.", "In our tests on oxides, the gap in r²SCAN with a U missed measured ones by 0.5 eV on average, and was about as often too wide as too narrow.", "r²SCAN+U can choose the wrong magnetic order, or give one to a crystal that really has none."], "caution": "Some of these results are doubtful; see the notes after them.", "values": {"curie_temperature_K": null, "mean_field_temperature_K": null, "curie_weiss_temperature_K": -1.1, "model_keeps_the_order": false, "magnon_bandwidth_meV": null, "mean_spins_with_what_they_induce_μB": {"Co1": 3.0, "Co2": 3.0}, "chief_couplings": [{"pair": "Co2–Co2", "distance_Å": 3.04, "neighbours": 1, "spins": "parallel", "J_meV": 4.08}, {"pair": "Co2–Co2", "distance_Å": 5.02, "neighbours": 2, "spins": "parallel", "J_meV": -0.23}, {"pair": "Co1–Co2", "distance_Å": 3.39, "neighbours": 1, "spins": "opposed", "J_meV": -1.32}, {"pair": "Co1–Co2", "distance_Å": 4.75, "neighbours": 1, "spins": "opposed", "J_meV": -0.05}, {"pair": "Co1–Co2", "distance_Å": 5.03, "neighbours": 1, "spins": "opposed", "J_meV": -0.15}, {"pair": "Co1–Co2", "distance_Å": 5.23, "neighbours": 1, "spins": "opposed", "J_meV": -0.25}, {"pair": "Co1–Co1", "distance_Å": 4.61, "neighbours": 1, "spins": "parallel", "J_meV": -0.46}, {"pair": "Co1–Co1", "distance_Å": 5.02, "neighbours": 2, "spins": "parallel", "J_meV": -0.1}]}, "structure": {"cell": {"a": 5.021, "b": 8.661, "c": 9.292, "alpha": 114.27, "beta": 102.92, "gamma": 92.97}, "sites": [["Sr", "2i", 0.225, 0.2336, 0.0532], ["Co", "2i", 0.1591, 0.4174, 0.706], ["Co", "2i", 0.3843, 0.1082, 0.4146], ["P", "2i", 0.1062, 0.7806, 0.6895], ["P", "2i", 0.3066, 0.7082, 0.1869], ["O", "2i", 0.0088, 0.3347, 0.8415], ["O", "2i", 0.0094, 0.6197, 0.7067], ["O", "2i", 0.0269, 0.9355, 0.8186], ["O", "2i", 0.0693, 0.2312, 0.4783], ["O", "2i", 0.3553, 0.7538, 0.0535], ["O", "2i", 0.4167, 0.7959, 0.6993], ["O", "2i", 0.423, 0.8663, 0.3588], ["O", "2i", 0.4407, 0.5568, 0.2007]], "relaxed_in": "r²SCAN+U (U = 2.3 eV on Co)", "starting_structure": "a calculated one from the Materials Project"}, "ground_state": {"method": "r²SCAN+U", "program": "dft", "energy_above_hull_meV_per_atom": 0, "magnetic_order": "ferrimagnetic"}, "notes_on_the_results": {"notes": ["They are fitted to E = −Σ J e·e over pairs of unit vectors, so a positive J favours parallel spins. There are 16 couplings, out to 6.5 Å, which take in those of longer bonds. Of the couplings, 8 are too small to tell from none, and taken as none. The fit misses the energies by 0.02 meV per spin, where those energies span 4.1 meV per spin. One of the orders lies 0.52 meV per spin below the calculated order.", "All of one atom's couplings add up to: Co1 +1.11, Co2 +5.38 meV. In such a sum each counts as positive where it favours this order. In the model, parallel spins lie 1.8 meV per spin above this order, with the structure held.", "Cooled in UppASD, the model ends in a spiral or canted state, 0.51 meV per spin below this order. That gain is 23.9% of the cooled state's energy. In that state the Co1–Co1 pairs at 4.61 Å that are parallel in this order have a mean cosine of −1.00, and the Co2–Co2 pairs at 5.02 Å that are parallel in this order have a mean cosine of −1.00.", "In a classical Monte Carlo (UppASD) the cooled state orders at 4.1 K, against 20 K in mean field. Since that state isn't the collinear order that was calculated, neither of its temperatures is given as a value. In one direction its order has next to no stiffness, since its layers or chains are hardly coupled or since couplings cancel, and a lone layer or chain of such spins never quite orders. So the Monte Carlo's figure is only an estimate: the temperature at which the order spreads across the finite sample that was simulated, or across one of its layers. Whether and where the real crystal orders would depend on its anisotropy and on quantum fluctuations, which are left out.", "The remaining notes are on the crystal's structure and ground state.", "Its opposed Co moments are equal, as in an antiferromagnet, and it counts as ferrimagnetic only because no symmetry relates their sites."]}, "run_times": {"this_property": ["r²SCAN+U single point, 27 runs (spin-polarised): from 21 s (26 atoms, 36 k-points) to 1.8 min (52 atoms, 3×3×3 k-mesh) on 16 vCPUs (AMD EPYC), summing to 31 min.", "UppASD, classical Heisenberg Monte Carlo temperature scan with the model's ground state (4 spins and 14 couplings per cell, supercells of some thousands of spins): 69 s on 16 vCPUs (AMD EPYC).", "Together these used 8.6 vCPU-hours."]}}